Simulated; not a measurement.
{"formula": "NaErO2", "space_group": "R-3m", "property": "phonon spectrum", "method": {"name": "harmonic phonons by finite displacements in r²SCAN", "program": "Our DFT code for the forces and phonopy 4.13 for the interpolation, with our own scripts for the force constants and sums", "known_error": "In our tests of r²SCAN on insulators without moments, the highest optical frequency at Γ, without any longitudinal shift, was typically 1.3% from the measured one (91 crystals) and the entropy at 298 K 1.2% (62), with nine in ten within about 6 and 4%, but one soft polar mode was 30% too low."}, "notes": ["The force constants are from frozen waves at 8 distinct wavevectors, on a superlattice that is at least 13 Å across.", "The LO–TO splitting is from Born charges and ε∞ found by perturbation theory in our DFT code with r²SCAN.", "The optical frequencies at Γ are without the shift of the longitudinal modes.", "The sums over the modes are given whether or not the crystal survives to each temperature, and leave out anharmonicity and thermal expansion.", "The sums also lack the part of the 4f electrons that are held in the core.", "An instability between the calculated wavevectors could be missed, as could a weak one to a uniform strain.", "The Debye temperature is that of a Debye spectrum with the same mean frequency, and can lie far from the usual one, which rests on the sound waves.", "The dispersion's lines are in the reciprocal axes of the conventional cell, and run from Γ up to the wave that doubles the primitive cell. A point with * is interpolated, which is least sure for the lowest branches, and can make a real mode imaginary. At ζ = 0 the longitudinal modes have their shift for that direction.", "Wavevectors q are in the reciprocal axes of the conventional cell.", "Our tests of these vibrations against measurement had no crystal with a partly filled 4f shell in the core.", "The remaining notes are on the crystal's structure and ground state.", "A real form can lie above another if it is made at high pressure or temperature. DFT can also misrank two forms, as r²SCAN puts rutile above anatase, and hcp Co above bcc.", "Er is calculated as trivalent, with its 4f electrons held in the core, so their moment and levels are left out. Its PAW file is pslibrary's, regenerated with an added f projector that was set by agreement with VASP.", "The gap in r²SCAN is usually too narrow, but the 4f levels that are left out, above all Pr's and Tb's, can really lie inside a wide gap, and make the real one narrower still."], "caution": "The crystal's structure or ground state is in some doubt; see the notes after the results.", "structure": {"cell": {"a": 3.356, "c": 16.444}, "sites": [["Na", "3a", 0, 0, 0], ["Er", "3b", 0, 0, 0.5], ["O", "6c", 0, 0, 0.2371]], "relaxed_in": "r²SCAN", "starting_structure": "a measured one from the Crystallography Open Database"}, "values": {"has_imaginary_modes": false, "highest_frequency_cm-1": 563, "optical_frequencies_at_gamma_cm-1": [134, 134, 243, 270, 270, 365, 389, 389, 503], "highest_longitudinal_frequency_at_gamma_cm-1": 563, "frequencies_at_zone_boundary_cm-1": {"q = (0, 0, 3/2)": [49, 49, 92, 130, 130, 264, 273, 273, 387, 387, 515, 515], "q = (0, 1/2, 1)": [85, 118, 155, 184, 222, 248, 333, 349, 356, 372, 429, 538], "q = (1/2, 0, 1/2)": [111, 122, 152, 211, 217, 221, 327, 360, 378, 395, 409, 531]}, "dispersion_cm-1": {"(ζ, 0, 0)": {"ζ = 0": [0, 0, 0, 134, 135, 243, 270, 365, 389, 389, 503, 563], "ζ = 3/8*": [98, 113, 151, 194, 208, 229, 317, 337, 382, 412, 417, 540], "ζ = 3/4": [84, 96, 141, 153, 180, 232, 305, 330, 380, 383, 480, 529], "ζ = 9/8*": [60, 75, 96, 135, 147, 243, 282, 336, 372, 384, 502, 527], "ζ = 3/2": [85, 118, 155, 184, 222, 248, 333, 349, 356, 372, 429, 538]}, "(ζ, ζ, 0)": {"ζ = 0": [0, 0, 0, 134, 135, 243, 270, 365, 389, 389, 503, 563], "ζ = 1/6*": [79, 109, 153, 169, 180, 235, 316, 326, 384, 411, 446, 544], "ζ = 1/4": [96, 148, 176, 189, 211, 222, 338, 351, 398, 402, 402, 524], "ζ = 1/3*": [93, 173, 176, 203, 205, 226, 342, 363, 371, 406, 417, 514], "ζ = 1/2": [85, 118, 155, 184, 222, 248, 333, 349, 356, 372, 429, 538]}, "(0, 0, ζ)": {"ζ = 0": [0, 0, 0, 134, 134, 270, 270, 288, 389, 389, 503, 524], "ζ = 3/8*": [18, 18, 34, 134, 134, 271, 271, 284, 389, 389, 504, 523], "ζ = 3/4*": [34, 34, 64, 132, 132, 271, 271, 276, 388, 388, 509, 520], "ζ = 9/8*": [45, 45, 85, 130, 130, 268, 272, 272, 388, 388, 513, 517], "ζ = 3/2": [49, 49, 92, 130, 130, 264, 273, 273, 387, 387, 515, 515]}}, "density_of_states": {"bin_width_cm-1": 40, "percent_of_modes": [0, 3, 11, 11, 11, 12, 2, 4, 12, 15, 6, 3, 3, 7, 0]}, "mean_frequency_cm-1": 280, "mean_frequency_by_element_cm-1": {"Na": 191, "Er": 146, "O": 392}, "debye_temperature_of_the_mean_frequency_K": 537, "widest_gap_cm-1": 0, "zero_point_energy_meV_per_atom": 52.1, "vibrational_free_energy_meV_per_atom": {"50 K": 52, "100 K": 50, "200 K": 39, "298 K": 19, "600 K": -81, "1000 K": -271}, "vibrational_entropy_J_per_K_mol_atoms": {"50 K": 1.5, "100 K": 5.9, "200 K": 15.5, "298 K": 23.2, "600 K": 39.1, "1000 K": 51.5}, "isochoric_heat_capacity_J_per_K_mol_atoms": {"50 K": 3.6, "100 K": 9.7, "200 K": 17.7, "298 K": 21.0, "600 K": 23.8, "1000 K": 24.5}, "isochoric_specific_heat_at_298_K_J_per_g_K": 0.378, "mean_on_site_force_constant_N_per_m": {"Na": 53, "Er": 270, "O": 152}, "rms_displacement_along_one_axis_at_298_K_Å": {"Na": 0.108, "Er": 0.064, "O": 0.076}, "rms_displacement_along_one_axis_at_0_K_Å": {"Na": 0.064, "Er": 0.03, "O": 0.054}, "rms_displacement_by_axis_at_298_K_Å": {"Na": {"c": 0.095, "perpendicular to c": 0.114}, "Er": {"c": 0.078, "perpendicular to c": 0.056}, "O": {"c": 0.08, "perpendicular to c": 0.073}}}, "ground_state": {"method": "r²SCAN", "program": "our DFT code", "energy_above_hull_meV_per_atom": 6, "magnetic_order_without_4f_moments": "none"}, "notes_on_the_results": {"notes": ["The zone's boundary is listed only where a wave doubles the cell. The softest mode there has 88% of its kinetic energy on Er and 12% on O, and moves the atoms mostly perpendicular to c. Er moves furthest.", "The spectrum has no gap wider than 6 cm⁻¹.", "The remaining notes are on the crystal's structure and ground state.", "The crystal lies 6 meV per atom above another structure of this formula, a measured one (COD 1533712) in space group C2/c."]}, "run_times": {"this_property": ["Our DFT code, r²SCAN single point, 34 runs: from 6 s (4 atoms, 256 k-points) to 35 s (16 atoms, 64 k-points) on 4 vCPUs, summing to 11 min.", "Our DFT code, r²SCAN DFPT permittivity and Born charges with their ground state (4 atoms, 196 k-points, 256-point k-mesh for the field's response in a reduced basis, 784-point k-mesh for the sum of the electric susceptibility): 85 s on 4 vCPUs (Intel Xeon).", "phonopy, phonon spectrum and thermal properties from given force constants (4 atoms): 2 s on 4 vCPUs (Intel Xeon).", "phonopy, phonon density of states from given force constants (4 atoms): 2 s on 4 vCPUs (Intel Xeon).", "phonopy, phonon dispersion from given force constants (4 atoms): 1 s on 4 vCPUs (Intel Xeon).", "Together these used 52 vCPU-minutes."]}}